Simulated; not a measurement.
{"formula": "CaMgGeO4", "space_group": "Pnma", "property": "lattice thermal conductivity", "of": {"temperature_K": 300}, "method": {"name": "the phonons' Boltzmann equation with three-phonon, four-phonon and isotope scattering, and wave-like tunnelling between branches, on forces from r²SCAN", "program": "The DFT code, phono3py 4.13 and FourPhonon 1.3, with our own scripts for the force constants", "known_error": "In our test of r²SCAN near 300 K on 44 crystals that are bonded in three dimensions, it lay typically 13% above single crystals' measured values and 50% above polycrystals', and one in ten was off by a factor of 2."}, "notes": ["The crystal is taken as perfectly ordered, and any mixing of its elements on one kind of site, as in a solid solution, would usually lower the conductivity, and greatly if their masses differ widely.", "The conductivity is a mean over directions, for the perfect lattice as it is at 0 K, whether or not that survives to this temperature.", "The force constants were fitted to the forces in 50 randomly displaced supercells, with Born charges found by perturbation theory with r²SCAN.", "The strongest bonds set the cubic forces' share, which says little of a loosely held atom.", "The carriers' medians are weighted by the heat that each mode carries, and that of the free path needn't be the product of the other two. These medians follow whichever modes still carry the heat, so more scattering can raise them.", "Branches are counted from the lowest at each wavevector.", "The phonons' mesh has 189 wavevectors, and a listed mode's share of the heat is that of all its equivalent wavevectors together. The modes nearest Γ also stand for the longer waves that the mesh misses, so their shares, and those of the lowest frequencies, depend on the mesh.", "Tunnelling between branches is in the conductivity, and is left out of the shares of the heat and of the medians.", "The grains' walls are taken to scatter every phonon. The values by axis within one grain have the bulk crystal's tunnelling.", "An element's sites are numbered in the order in which the structure lists them.", "Wavevectors q are in the reciprocal axes of the conventional cell.", "The remaining notes are on the crystal's structure and ground state.", "The gap in r²SCAN is typically 20 to 30% too narrow, by our tests."], "values": {"conductivity_W_per_m_K": 6.8, "conductivity_by_axis_W_per_m_K": {"a": 5.1, "b": 7.4, "c": 8.0}, "isotopically_pure_conductivity_W_per_m_K": 6.9, "conductivity_in_100_nm_grains_W_per_m_K": 4.4, "conductivity_by_axis_within_one_100_nm_grain_W_per_m_K": {"a": 3.2, "b": 4.9, "c": 5.2}, "frequency_below_which_heat_is_carried_in_100_nm_grains_cm-1": {"50%": 88, "90%": 215}, "percent_of_heat_by_the_lowest_three_branches_in_100_nm_grains": 56, "lattice_thermal_diffusivity_mm2_per_s": 2.8, "isochoric_heat_capacity_MJ_per_m3_K": 2.43, "heat_carriers": {"median_free_path_nm": 44, "median_speed_km_per_s": 3.5, "median_lifetime_ps": 11, "percent_of_heat_capacity_that_carries_half_the_heat": 0.73}, "frequency_below_which_heat_is_carried_cm-1": {"50%": 69, "90%": 172}, "percent_of_heat_by_frequency_cm-1": {"0 to 50": 29, "50 to 100": 45, "100 to 150": 12, "150 to 200": 6, "200 to 250": 2, "250 to 300": 1, "over 300": 4}, "percent_of_heat_by_branch": {"1": 22, "2": 30, "3": 17, "4": 6, "5": 5, "6": 2, "7 to 84": 18}, "modes_that_carry_the_most_heat": [{"branch": 2, "at": "q = (0, 1/7, 1/9)", "equivalent_wavevectors": 4, "frequency_cm-1": 42, "speed_km_per_s": 4.0, "lifetime_ps": 69, "percent_of_heat": 5.9}, {"branch": 3, "at": "q = (0, 0, 1/9)", "equivalent_wavevectors": 2, "frequency_cm-1": 58, "speed_km_per_s": 7.7, "lifetime_ps": 28, "percent_of_heat": 4.9}, {"branch": 2, "at": "q = (1/3, 1/7, 1/9)", "equivalent_wavevectors": 8, "frequency_cm-1": 57, "speed_km_per_s": 3.7, "lifetime_ps": 25, "percent_of_heat": 3.8}, {"branch": 3, "at": "q = (0, 1/7, 0)", "equivalent_wavevectors": 2, "frequency_cm-1": 49, "speed_km_per_s": 6.4, "lifetime_ps": 27, "percent_of_heat": 3.3}, {"branch": 2, "at": "q = (1/3, 0, 1/9)", "equivalent_wavevectors": 4, "frequency_cm-1": 49, "speed_km_per_s": 3.8, "lifetime_ps": 33, "percent_of_heat": 3.2}, {"branch": 3, "at": "q = (1/3, 0, 0)", "equivalent_wavevectors": 2, "frequency_cm-1": 61, "speed_km_per_s": 5.6, "lifetime_ps": 17, "percent_of_heat": 2.4}, {"branch": 1, "at": "q = (0, 1/7, 0)", "equivalent_wavevectors": 2, "frequency_cm-1": 26, "speed_km_per_s": 3.5, "lifetime_ps": 61, "percent_of_heat": 2.3}, {"branch": 1, "at": "q = (1/3, 1/7, 1/9)", "equivalent_wavevectors": 8, "frequency_cm-1": 51, "speed_km_per_s": 3.6, "lifetime_ps": 15, "percent_of_heat": 2.1}], "heat_capacity_weighted_anharmonic_linewidth_percent_of_frequency": 1.6, "cubic_forces_at_classical_thermal_displacements_percent_of_harmonic": 16, "four_phonon_percent_of_heat_carrying_phonons_scattering": 3, "tunnelling_percent_of_conductivity": 5}, "structure": {"cell": {"a": 11.241, "b": 6.379, "c": 4.993}, "sites": [["Ca", "4c", 0.2255, 0.25, 0.488], ["Mg", "4a", 0, 0, 0], ["Ge", "4c", 0.42, 0.25, 0.9214], ["O", "4c", 0.0577, 0.25, 0.7559], ["O", "4c", 0.4209, 0.25, 0.2693], ["O", "8d", 0.1474, 0.5319, 0.2645]], "relaxed_in": "r²SCAN", "starting_structure": "a calculated one from the Materials Project"}, "ground_state": {"method": "r²SCAN", "program": "dft", "energy_above_hull_meV_per_atom": 0, "magnetic_order": "none"}, "notes_on_the_results": {"notes": ["The conductivity would be 3% higher without four-phonon scattering, and unchanged in the relaxation-time approximation.", "Our own correction for the longest sound waves, which phono3py's mesh samples poorly, gives 16% of the conductivity.", "Tunnelling isn't calculated again for the mean values without four-phonon scattering, with one isotope of each element and in grains, but is held at 0.37 W/(m K).", "By the fitted force constants, the lowest optical mode at Γ is 76 cm⁻¹, moving the atoms mostly along b, with 46% of its kinetic energy on Ge, 32% on O (12% on O3 and 11% on O1) and 16% on Mg; and the lowest mode of the waves that double the cell, at q = (1/2, 0, 0), is 49 cm⁻¹, moving the atoms mostly along b, with 39% of its kinetic energy on Ge, 32% on O (15% on O3), 17% on Ca and 13% on Mg.", "A separate calculation of its harmonic spectrum, by frozen waves, found no imaginary mode at its own wavevectors."]}, "run_times": {"this_property": ["Drawing of randomly displaced supercells: 2 s on 4 vCPUs (AMD EPYC).", "r²SCAN single point, 48 runs: from 9 s (140 atoms, 1 k-point) to 35 s (140 atoms, 6 k-points) on 16 vCPUs (AMD EPYC), summing to 15 min.", "r²SCAN single point, 6 runs: from 23 s to 32 s (both of those: 112 atoms, 1 k-point) on 4 vCPUs (AMD EPYC), summing to 2.8 min.", "r²SCAN DFPT permittivity and Born charges with their ground state (28 atoms, 24 k-points, further k-points of its own for the field's response): 22 s on 16 vCPUs (AMD EPYC).", "phono3py and FourPhonon, phonon Boltzmann transport with three-phonon scattering and randomly sampled four-phonon processes, after a fit of force constants to given forces (28 atoms, 189 three-phonon q-points): 5.5 min on 16 vCPUs (AMD EPYC).", "Together these used 5.7 vCPU-hours."]}}